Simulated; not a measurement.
{"formula": "Y4Ir13Si9", "space_group": "Pmmn", "property": "Bader charges", "method": {"name": "r²SCAN, with Bader's analysis of the density", "program": "our DFT code", "known_error": "In our tests on over 100 crystals, our DFT code's and VASP's mean charges of an element differed by 0.01 e in the median, and by about 0.3 e at most, in perchlorates, where our DFT code's match a calculation with all the electrons."}, "notes": ["Sites are numbered by element in the order of the structure's list, and are given only where an element's atoms differ by 0.05 e or more.", "A Bader charge is not an oxidation state: in a salt it's usually smaller, and in an alloy it also counts how the atoms share the space.", "Our own script averages the atoms' charges, and gives any maximum of the density on a bond between two like atoms of a non-metal or metalloid to those atoms.", "Electrons between the atoms, as in an electride, count as an atom's unless the density has a maximum there.", "The values leave out spin–orbit coupling."], "structure": {"origin_choice": 2, "cell": {"a": 3.943, "b": 10.952, "c": 18.896}, "sites": [["Y", "2a", 0.25, 0.25, 0.0197], ["Y", "2b", 0.25, 0.75, 0.5221], ["Y", "4e", 0.25, 0.5592, 0.7083], ["Ir", "2a", 0.25, 0.25, 0.3581], ["Ir", "2a", 0.25, 0.25, 0.7276], ["Ir", "2b", 0.25, 0.75, 0.8431], ["Ir", "4e", 0.25, 0.0495, 0.5469], ["Ir", "4e", 0.25, 0.0656, 0.1641], ["Ir", "4e", 0.25, 0.1225, 0.8556], ["Ir", "4e", 0.25, 0.5609, 0.039], ["Ir", "4e", 0.25, 0.6262, 0.3566], ["Si", "2a", 0.25, 0.25, 0.2314], ["Si", "2a", 0.25, 0.25, 0.6031], ["Si", "2b", 0.25, 0.75, 0.1026], ["Si", "4e", 0.25, 0.0605, 0.4195], ["Si", "4e", 0.25, 0.5672, 0.9145], ["Si", "4e", 0.25, 0.6242, 0.2289]], "relaxed_in": "r²SCAN", "starting_structure": "a calculated one from the Materials Cloud three-dimensional crystals database, as copied in the data set Massive Atomic Diversity"}, "values": {"mean_charges_e": {"Y": 1.83, "Ir": -1.37, "Si": 1.16}, "charges_of_unlike_sites_e": {"Ir1": -2.2, "Ir2": -1.05, "Ir3": -1.48, "Ir4": -1.52, "Ir5": -1.35, "Ir6": -1.05, "Ir7": -1.3, "Ir8": -1.3, "Si1": 1.09, "Si2": 1.18, "Si3": 1.02, "Si4": 1.21, "Si5": 1.41, "Si6": 0.95}, "mean_basin_volumes_Å3": {"Y": 14.0, "Ir": 20.4, "Si": 9.6}}, "ground_state": {"method": "r²SCAN", "program": "our DFT code", "energy_above_hull_meV_per_atom": 0, "magnetic_order": "none"}, "run_times": {"this_property": ["Our DFT code, r²SCAN single point with Bader charges (52 atoms, 108 k-points): 2.4 min on 16 vCPUs (AMD EPYC)."]}}